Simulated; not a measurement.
{"formula": "PbTiO3", "space_group": "Pm-3m", "property": "band gap", "method": {"name": "HSE06, without phonons or spin–orbit coupling, but for the values that name the coupling", "program": "dft", "known_error": "In our tests on 25 oxides of early transition metals to which it gave 2 to 4 eV, HSE06 missed the measured gap, mostly an edge of absorption, by 0.4 eV on average, and was usually too wide."}, "notes": ["The change that spin–orbit coupling makes to the gap is from HSE06 made self-consistent with it.", "The remaining notes are on the crystal's structure and ground state.", "A real form can lie above another if it is made at high pressure or temperature. DFT can also misrank two forms, as r²SCAN puts rutile above anatase, and hcp Co above bcc."], "caution": "The crystal's structure or ground state is in some doubt; see the notes after the results.", "values": {"band_gap_eV": 2.73, "gap_type": "indirect, but nearly direct", "valence_top_at": "X", "conduction_bottom_at": "Γ", "least_direct_gap_eV": 2.75, "least_direct_gap_at": "X", "band_gap_with_spin_orbit_eV": 2.69, "least_direct_gap_with_spin_orbit_eV": 2.72}, "structure": {"cell": {"a": 3.935}, "sites": [["Pb", "1a", 0, 0, 0], ["Ti", "1b", 0.5, 0.5, 0.5], ["O", "3c", 0, 0.5, 0.5]], "relaxed_in": "r²SCAN", "starting_structure": "a measured one from the Crystallography Open Database"}, "ground_state": {"method": "r²SCAN", "program": "dft", "energy_above_hull_meV_per_atom": 30, "band_gap_eV": 1.92, "band_gap_with_spin_orbit_eV": 1.88, "magnetic_order": "none"}, "notes_on_the_results": {"notes": ["The remaining notes are on the crystal's structure and ground state.", "The crystal lies 30 meV per atom above another structure of this formula, a measured one (COD 2107521) in space group P4mm."]}, "run_times": {"this_property": ["HSE06 single point (5 atoms, 128 k-points): 4 s on 16 vCPUs (AMD EPYC).", "HSE06 single point with band energies (5 atoms, 54 k-points, bands at 1 k-point): 6 s on 16 vCPUs (AMD EPYC).", "HSE06+SOC single point with band energies (5 atoms, 54 k-points, bands at 1 k-point): 24 s on 16 vCPUs (Intel Xeon).", "Together these used 9.1 vCPU-minutes."]}}